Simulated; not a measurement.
{"formula": "Ba6Bi3As", "space_group": "P2_1/c", "property": "Bader charges", "method": {"name": "r²SCAN+rVV10, with Bader's analysis of the density", "program": "our DFT code", "known_error": "In our tests on over 100 crystals, our DFT code's and VASP's mean charges of an element differed by 0.01 e in the median, and by about 0.3 e at most, in perchlorates, where our DFT code's match a calculation with all the electrons."}, "notes": ["A Bader charge is not an oxidation state: in a salt it's usually smaller, and in an alloy it also counts how the atoms share the space.", "Our own script averages the atoms' charges, and gives any maximum of the density on a bond between two like atoms of a non-metal or metalloid to those atoms.", "The values leave out spin–orbit coupling.", "The remaining notes are on the crystal's structure and ground state.", "The ground state's two gaps alone don't show whether spin–orbit coupling has inverted the bands.", "Without spin–orbit coupling, the gap in r²SCAN+rVV10 of a compound of Pb, Bi or Po can be far wider than the real one, as it is in PbTe and Bi₂Te₃.", "With spin–orbit coupling a gap in r²SCAN+rVV10 is usually too narrow, unless the bands are inverted, so it needn't be nearer the real one than the gap without."], "structure": {"cell": {"a": 8.513, "b": 9.192, "c": 14.72, "beta": 125.18}, "sites": [["Ba", "4e", 0.1255, 0.1798, 0.4328], ["Ba", "4e", 0.2545, 0.6956, 0.4286], ["Ba", "4e", 0.4047, 0.0732, 0.2588], ["Bi", "2a", 0, 0, 0], ["Bi", "4e", 0.2207, 0.0816, 0.749], ["As", "2d", 0.5, 0, 0.5]], "relaxed_in": "r²SCAN+rVV10", "starting_structure": "a calculated one from the Alexandria database"}, "values": {"mean_charges_e": {"Ba": 1.26, "Bi": -1.87, "As": -1.93}, "mean_basin_volumes_Å3": {"Ba": 35.3, "Bi": 69.7, "As": 49.8}}, "ground_state": {"method": "r²SCAN+rVV10", "program": "our DFT code", "energy_above_hull_meV_per_atom": 62, "magnetic_order": "none"}, "run_times": {"this_property": ["Our DFT code, r²SCAN+rVV10 single point with Bader charges (20 atoms, 48 k-points): 34 s on 16 vCPUs (AMD EPYC)."]}}